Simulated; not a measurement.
{"formula": "WRh3Ir2", "space_group": "Pmmn", "property": "relaxed structure and formation energy", "method": {"name": "r²SCAN", "program": "dft", "known_error": "On alloys and other crystals with few anions or none in our tests, it missed measured formation enthalpies by 0.05 eV per atom and volumes by 1.5% on average. Its competing phases and elements may have used any of our builds. Put on one zero, their energies agreed within 0.13 meV per atom in nine of ten, but about one magnetic run in fifty ended in another state."}, "notes": ["A learned potential took the relaxation's first steps, and DFT finished it. No distortion of lower symmetry was looked for, except any that an order of spins or orbitals brings, so the crystal may be unstable against one.", "The values with spin–orbit coupling rest on a further run, with no atom moved. All the others leave it out.", "The hull is built from a list of measured and predicted phases of these elements, in the same method. Most of those were relaxed by a learned potential and then loosely by DFT, which in a few left the potential's cell as it was.", "In our tests the cohesive energies of 22 transition metals missed by 0.4 eV per atom on average, and a compound carries its elements' errors in proportion.", "The states at the Fermi level are averaged over about 0.1 eV.", "A label such as Rh1 counts that element's sites, in the structure's order.", "The formation energy is relative to bcc W, fcc Rh and fcc Ir.", "Our list of phases has no other structure of this formula, so none was compared."], "structure": {"origin_choice": 2, "cell": {"a": 4.355, "b": 8.24, "c": 4.734}, "sites": [["W", "2a", 0.25, 0.25, 0.0829], ["Rh", "2b", 0.25, 0.75, 0.5858], ["Rh", "4e", 0.25, 0.0842, 0.5795], ["Ir", "4e", 0.25, 0.5823, 0.0898]], "relaxed_in": "r²SCAN", "before_relaxation": {"source": "a calculated one from the Alexandria database", "space_group": "Pmmn", "origin_choice": 2, "cell": {"a": 4.393, "b": 8.309, "c": 4.782}, "sites": [["W", "2a", 0.25, 0.25, 0.0826], ["Rh", "2b", 0.25, 0.75, 0.5847], ["Rh", "4e", 0.25, 0.0839, 0.581], ["Ir", "4e", 0.25, 0.5824, 0.0892]]}}, "values": {"formation_energy_eV_per_atom": -0.19, "energy_above_hull_meV_per_atom": 48, "cohesive_energy_eV_per_atom": 6.61, "band_gap_eV": 0.0, "states_at_fermi_level_per_eV_per_atom": 0.94, "unenhanced_sommerfeld_coefficient_mJ_per_K2_per_mol_of_atoms": 2.2, "density_g_per_cm3": 17.14, "volume_Å3_per_atom": 14.16, "magnetic_order": "none", "formation_energy_with_spin_orbit_eV_per_atom": -0.19, "band_gap_with_spin_orbit_eV": 0.0, "states_at_fermi_level_with_spin_orbit_per_eV_per_atom": 0.93, "dimensions_of_bonding": 3, "is_polar": false, "nearest_neighbours_Å": {"Rh–Ir": 2.68, "W–Rh": 2.68}, "neighbours": {"W": "6 Rh (2 at 2.68, 2 at 2.72 and 2 at 2.75 Å) and 6 Ir (4 at 2.71 and 2 at 2.74 Å) [anticuboctahedron]", "Rh1": "2 W at 2.68 Å, 6 Rh (4 at 2.69 and 2 at 2.75 Å) and 4 Ir (2 at 2.72 and 2 at 2.76 Å) [anticuboctahedron]", "Rh2": "4 Ir (2 at 2.68, 1 at 2.69 and 1 at 2.78 Å), 6 Rh (4 at 2.69, 1 at 2.73 and 1 at 2.75 Å) and 2 W at 2.72 and 2.75 Å [anticuboctahedron]", "Ir": "6 Rh at 2.68 to 2.78 Å, 3 Ir (2 at 2.70 and 1 at 2.76 Å) and 3 W (2 at 2.71 and 1 at 2.74 Å) [anticuboctahedron]"}, "lowest_mixture_of_other_formulas": [{"formula": "WRh8", "space_group": "I4/mmm", "share_of_atoms": 0.536, "formation_energy_eV_per_atom": -0.15, "structure_is_from": "Alexandria"}, {"formula": "WIr3", "space_group": "P6_3/mmc", "share_of_atoms": 0.429, "formation_energy_eV_per_atom": -0.367, "structure_is_from": "the Materials Project"}, {"formula": "Rh2Ir", "space_group": "Immm", "share_of_atoms": 0.036, "formation_energy_eV_per_atom": -0.025, "structure_is_from": "Alexandria"}], "energy_above_that_mixture_meV_per_atom": 48}, "notes_on_the_results": {"notes": ["No lower state came from starting with parallel or opposed spins."]}, "run_times": {"relaxation_and_ground_state": ["The learned potential PET-MAD, first guess at the structure, which DFT may not use (12 atoms): 14 s on 4 vCPUs (Intel Xeon).", "r²SCAN single point, 17 runs (12 atoms): from 17 s (180 k-points, light settings) to 71 s (180 k-points, spin-polarised, light settings) on 4 vCPUs (Intel Xeon), summing to 11 min.", "r²SCAN single point, 5 runs: from 6 s (12 atoms, 540 k-points) to 33 s (24 atoms, 96 k-points, spin-polarised, light settings) on 16 vCPUs, summing to 84 s.", "r²SCAN relaxation (12 atoms, 216 k-points, 5 steps): 7 s on 16 vCPUs (AMD EPYC).", "r²SCAN single point with band energies (12 atoms, 280 k-points, bands at 240 k-points): 16 s on 16 vCPUs (Intel Xeon).", "r²SCAN single point with density of states (12 atoms, 108 k-points, 864-point k-mesh for the density of states): 9 s on 16 vCPUs (AMD EPYC).", "r²SCAN+SOC single point with density of states (12 atoms, 108 k-points, 864-point k-mesh for the density of states): 32 s on 16 vCPUs (AMD EPYC).", "Together these used 86 vCPU-minutes."]}}